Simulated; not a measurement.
{"step": "SiH2N(C(CH3)(NCH3))(CH3)* → Me-amd* + SiH2*", "abbreviations": {"Me-amd": "N,N'-dimethylacetamidinate, C4H9N2"}, "face": "NiSi₂(111)", "about": "Part of a network of reactions for the thermal atomic layer deposition of NiSi2 on itself. The slab was cut from the crystal at rev-vdW-DF2's lattice (a = 5.437 Å), and is 10.9 Å thick, with its lowest 50% of atoms held and Si outermost. In rev-vdW-DF2 it had the lowest surface energy of 18 endings of 9 low-index faces that aren't polar, each in its smallest cell, at chemical potentials midway between those of the film's equilibria with its two neighbouring solids. In rev-vdW-DF2's tests of this slab with Cl, CO and an adatom, a finer k-mesh than the energies' moved an energy of adsorption by up to 0.02 eV (2.5%), a wider cell (where the site was the same) by 0.009 eV (1.1%), and more held layers by 0.01 eV (1.2%), where the percentages are of those energies' mean size.", "method": "Plane-wave PAW DFT in our DFT code. rev-vdW-DF2 made the structures and vibrations, from starts that learned potentials proposed, and r²SCAN+rVV10, optB88-vdW and RPBE are single points on those structures. optB88-vdW is close kin to rev-vdW-DF2, so their agreement shows little, and RPBE has no dispersion, so it binds large fragments too weakly. A star marks what is adsorbed. Each fragment is alone in its cell on a clean face, where a film that grows is crowded and rough. Energies are electronic, with no zero-point energy unless they say so. The slab is Ni36Si72, with its lowest 54 atoms held, in a cell of 1.15 nm² by 27.5 Å, with a dipole correction. Its k-mesh is 2×2 shifted for structures and 3×3 shifted for energies, which are extrapolated from a Gaussian smearing of 0.2 eV. Each energy had a search for lower electronic states. rev-vdW-DF2's also tested for a magnet, and the other methods have spin only where it found one. Wavenumbers are with the slab held still, so by the reduced mass the stretch of a bond to one of its atoms is too low, by up to about half where that atom is much the lighter. Reactants and products are each at their lowest found, and apart, from runs that aren't among those timed here. Atoms count as bonded within 1.22 times the sum of their covalent radii plus 0.1 Å, and hollows of different stacking aren't told apart.", "search": "The learned potential PET-MAD began 18 scans and 40 guesses with the bonds half made, and refined the lowest, which it also tried at 24 other places. Another learned potential climbed from 32 copies of the lowest tops. DFT tried 3 of the lowest paths, and a lower one may exist. Moves between sites and conformers are taken to be faster than the step. One calculator jumped between all these structures, which is the likely cause of any warning on its trajectory's energy.", "known_errors": ["Against 15 barriers of small molecules on Ru, Rh, Ir and NiAl, derived from measurements (three are those of functionals that match molecular beams, one of them RPBE), the mean absolute error was 0.41 eV (46% of the mean size) in rev-vdW-DF2, 0.50 (55%) in r²SCAN+rVV10, 0.35 (39%) in optB88-vdW and 0.16 (18%) in RPBE. On average rev-vdW-DF2 put the 7 from the gas 0.56 eV (77%) too low, the 5 splittings on the surface 0.29 eV (31%) too low and the 3 recombinations 0.28 eV (22%) too high. In rev-vdW-DF2, 29 differences between them of over 0.2 eV (0.87 on average) were 58% off, and 86% had the right sign. So rev-vdW-DF2 missed our pass mark (0.2 eV and 25%, with differences under 50% off and 85% right in sign). RPBE met it. Trends between faces are barely tested. No measured case had a halogen, a precursor or a large ligand, or was on Mo or a silicide.", "A random 162 steps were searched again on PET-MAD alone, about three times as hard and from another seed. In rev-vdW-DF2 its top was over 0.1 eV lower (about 14% of a typical barrier) in 24, and that much higher in 11. Only 10 of the lower ones were converged saddles that lead to the products, and those were at most 0.5 eV lower.", "As a test of the program alone, VASP made r²SCAN+rVV10 single points on the same structures for 1099 steps of smaller fragments without spin. Its barriers differed from our DFT code's by a mean 0.004 eV (0.6% of their mean size), and by at most 0.03."], "outcome": "The top is a saddle that was converged on DFT's forces, with a negative curvature along its mode. DFT relaxations from its two sides gave the structures before and after it. Those could stop at 0.05 eV/Å, so either may be a shelf and no true minimum.", "top_above_the_reactants_eV": {"rev-vdW-DF2": 0.69, "r²SCAN+rVV10": 0.77, "optB88-vdW": 0.71, "RPBE": 0.68, "range": "0.09 eV, 13% of their mean size (0.08 eV without RPBE)"}, "reaction_energy_eV": {"rev-vdW-DF2": 0.07, "r²SCAN+rVV10": 0.06, "optB88-vdW": 0.12, "RPBE": -0.04, "range": "0.16 eV, of values near zero (0.06 eV without RPBE)", "signs": "differ, but only by RPBE's"}, "rates": {"about": "By transition-state theory, at kT/h over the highest in free energy of the top and the two sides, with no tunnelling, diffusion or count of equivalent paths. Where two fragments meet, a constant is per site, and is to be multiplied by both coverages. The adsorbate's atoms vibrate harmonically on a rigid slab, with imaginary modes and those under 50 cm⁻¹ raised to that, which understates the entropy of what is loosely bound.", "°C": [200, 300, 400], "forward": {"rev-vdW-DF2_zero_point_change_to_the_top_eV": -0.05, "rev-vdW-DF2_prefactor_over_the_top_at_300_°C_per_s": "5.1e+12", "log10_rate_constant_per_s": {"rev-vdW-DF2": [5.9, 7.1, 8.0], "r²SCAN+rVV10": [5.0, 6.4, 7.4], "optB88-vdW": [5.6, 6.9, 7.8], "RPBE": [6.0, 7.2, 8.1], "range": [1.0, 0.8, 0.7], "range_without_RPBE": [0.9, 0.7, 0.6]}}, "backward": {"rev-vdW-DF2_zero_point_change_to_the_top_eV": -0.03, "rev-vdW-DF2_prefactor_over_the_top_at_300_°C_per_s": "7.7e+12", "log10_rate_constant_per_s": {"rev-vdW-DF2": [6.6, 7.7, 8.5], "r²SCAN+rVV10": [5.6, 6.9, 7.8], "optB88-vdW": [6.8, 7.9, 8.7], "RPBE": [5.4, 6.8, 7.7], "range": [1.4, 1.1, 1.0], "range_without_RPBE": [1.2, 1.0, 0.9]}}}, "in_rev-vdW-DF2": {"apart": {"SiH2N(C(CH3)(NCH3))(CH3)*": "N to 1 Si; Si to 1 Si", "Me-amd*": "N to 1 Si (×2)", "SiH2*": "Si to 1 Ni and 2 Si"}, "along_the_path": {"before": {"eV_against_the_top_on_the_structures_mesh": -0.7, "parting_N11–Si16_Å": 1.88, "bonded": "N to 1 Si; Si to 1 Ni and 2 Si"}, "top": {"eV_against_the_top_on_the_structures_mesh": 0.0, "parting_N11–Si16_Å": 2.86, "bonded": "N to 1 Si; Si to 1 Ni and 2 Si"}, "after": {"eV_against_the_top_on_the_structures_mesh": -0.66, "parting_N11–Si16_Å": 4.28, "bonded": "N to 1 Si (×2); Si to 1 Ni and 2 Si"}}, "at_the_top": {"bonds_to_the_slab_Å": {"N5–Si(s)": [1.81], "Si16–Ni(s)": [2.31], "Si16–Si(s)": [2.34, 2.78]}, "own_bonds_Å": {"C1–N5": 1.47, "N5–C6": 1.38, "C6–C7": 1.51, "C6–N11": 1.3, "N11–C12": 1.46, "Si16–H17": 1.49, "Si16–H18": 1.5}, "bader_charge_e": -0.48, "bader_charges_e": {"C1": 0.32, "N5": -1.41, "C6": 1.03, "C7": 0.01, "N11": -1.14, "C12": 0.33, "Si16": 1.53}, "work_function_eV": {"clean": 4.74, "with_it": 3.85}, "d_band_centre_of_the_bonded_atoms_when_clean_eV": -2.67, "largest_move_of_a_slab_atom_Å": 0.17, "wavenumbers_cm-1": "77i 57 65 81 109 130 149 173 182 194 223 266 301 316 339 397 435 493 524 544 616 631 809 869 952 1000 1022 1067 1092 1105 1115 1157 1307 1347 1384 1409 1414 1427 1436 1440 1448 1456 1565 2097 2158 2888 2908 2938 2950 2980 2991 3014 3017 3050", "structure_Å": "C1 0.00 0.00 2.61; H2 0.41 0.86 2.06; H3 -0.26 0.34 3.62; H4 0.79 -0.77 2.67; N5 -1.19 -0.49 1.91; C6 -2.12 -1.18 2.65; C7 -1.65 -1.85 3.92; H8 -1.84 -1.22 4.80; H9 -2.20 -2.79 4.07; H10 -0.58 -2.08 3.89; N11 -3.35 -1.22 2.24; C12 -4.35 -1.90 3.05; H13 -5.33 -1.80 2.56; H14 -4.43 -1.46 4.06; H15 -4.15 -2.98 3.17; Si16 -3.74 1.53 1.57; H17 -2.69 1.47 2.63; H18 -5.09 1.73 2.20; Si(s) -1.43 -0.19 0.14; Ni(s) -3.37 0.95 -0.63; Si(s) -5.34 -0.14 0.03; Si(s) -3.41 3.31 0.09"}}, "run_times": ["a search for a fragment's poses with the learned potential PET-MAD (126 atoms): 1,285 s on 16 vCPUs (AMD EPYC).", "a search for a step's saddles with the learned potential PET-MAD (126 atoms): 2,094 s on 16 vCPUs (AMD EPYC).", "rev-vdW-DF2 search for a saddle and its ends in our DFT code, with the learned potential PET-MAD choosing the steps, 2 runs (126 atoms): 669 to 972 s each on 16 vCPUs (AMD EPYC, Intel Xeon).", "rev-vdW-DF2 relaxation of a slab in our DFT code (108 atoms): 33 s on 16 vCPUs (AMD EPYC).", "rev-vdW-DF2 single point on a slab in our DFT code, with a search for lower electronic states, 3 runs (108 to 126 atoms): 26 to 491 s each on 16 vCPUs (AMD EPYC, Intel Xeon).", "r²SCAN+rVV10 single point on a slab in our DFT code, with a search for lower electronic states, 2 runs (108 to 126 atoms): 128 to 278 s each on 16 vCPUs (AMD EPYC, Intel Xeon).", "optB88-vdW single point on a slab in our DFT code, with a search for lower electronic states, 2 runs (108 to 126 atoms): 47 to 235 s each on 16 vCPUs (AMD EPYC, Intel Xeon).", "RPBE single point on a slab in our DFT code, with a search for lower electronic states, 2 runs (108 to 126 atoms): 45 to 47 s each on 16 vCPUs (AMD EPYC).", "searches for saddles and their ends with a learned potential, and not DFT (126 atoms): 27 s on one shared H100.", "rev-vdW-DF2 force constants of an adsorbate by finite differences in our DFT code, 3 runs (126 atoms): 631 to 1,989 s each on 16 vCPUs (AMD EPYC, Intel Xeon)."]}